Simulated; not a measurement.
{"formula": "As2Se3", "space_group": "P-1", "property": "point defect", "of": {"defect": "Mg on As's site", "site": ["As", "2i", 0.0573, 0.1292, 0.1643]}, "method": {"name": "HSE06 supercell at one k-point, with the atoms held where r²SCAN+rVV10 left them after a search in PBEsol, and corrected for its size", "program": "VASP 6.6.1, with our DFT code for the band gap and the permittivities, and pydefect 0.10.1 for the correction"}, "notes": ["Charges from +1 to −1 were calculated, in a supercell of 60 atoms whose images lie 11.0 Å apart. There, at one mean-value k-point, away from Γ, VASP relaxed twelve defect structures with PBEsol, and then, with r²SCAN+rVV10, the best at each charge that the defect held. A relaxation stops, often at its first step in the second functional, once it is predicted to gain under 4 meV more in the first or 8 meV in the second, and that gain is counted. One that runs out of steps may have up to 50 meV left. The size correction (after Kumagai and Oba) uses a static permittivity of 7.2 to 10.2 by axis. Of three sites it is on the one that is lowest at a charge of −1, by 0.12 and 0.16 eV in PBEsol. Its other charges were started only there, and on another site its levels may differ. Of the four sites that As has, only three were calculated.", "This Mg has no valence electron left to give once the defect's charge is −1, so at +1 the further holes are on the host's atoms. Only the nearest neighbours are listed, so longer bonds may be left out.", "The remaining notes are on the crystal's structure and ground state.", "The gap in r²SCAN+rVV10 is typically 20 to 30% too narrow, by our tests."], "values": {"host_band_gap_eV": 1.9, "stable_charges": [1, -1], "transition_levels": [{"charges": "+1/-1", "above_valence_band_eV": 0.6, "below_conduction_band_eV": 1.3}]}, "structure": {"cell": {"a": 6.063, "b": 9.103, "c": 10.547, "alpha": 102.12, "beta": 102.63, "gamma": 89.73}, "sites": [["As", "2i", 0.0573, 0.1292, 0.1643], ["As", "2i", 0.1786, 0.8173, 0.3373], ["As", "2i", 0.3925, 0.6878, 0.6667], ["As", "2i", 0.3942, 0.3701, 0.8275], ["Se", "2i", 0.0545, 0.2848, 0.8804], ["Se", "2i", 0.0854, 0.0779, 0.3829], ["Se", "2i", 0.2316, 0.3792, 0.2438], ["Se", "2i", 0.2604, 0.4275, 0.6104], ["Se", "2i", 0.3219, 0.7824, 0.8853], ["Se", "2i", 0.4955, 0.881, 0.2551]], "relaxed_in": "r²SCAN+rVV10", "starting_structure": "a guess, made by putting other elements into another crystal's structure, and relaxing or resizing it with learned potentials"}, "ground_state": {"method": "r²SCAN+rVV10", "program": "our DFT code", "energy_above_hull_meV_per_atom": 21, "magnetic_order": "none"}, "notes_on_the_results": {"notes": ["VASP then ran HSE06 on four of the defect's structures and on the perfect cell, with the atoms held. Those are the states that were stable in r²SCAN or might become so, and the hybrid hasn't tested any other charge. The valence-band top is the perfect cell's highest level, moved by r²SCAN's step from its k-point to the true top, and the gap of 1.9 eV is HSE06's by our DFT code.", "As the Fermi level rises through the gap, the defect's charge goes from +1 to −1. (+1/−1) lies 0.60 eV above the valence-band top and 1.30 eV below the conduction-band bottom. It takes more than one electron at once (negative U), and there the charge 0 lies 0.18 eV higher.", "Counting from the valence-band top, the study from r²SCAN+rVV10's energies, in the same gap, has (+1/−1) at 0.51 eV.", "At a charge of −1, it has 3 Se at 2.51 to 2.54 Å, where As had 3 Se at 2.42 Å, and lies 0.3 Å off the site. At a charge of +1, it has 4 Se at 2.52 to 3.01 Å and 1 As at 2.89 Å, where As had 3 Se at 2.42 Å, and lies 1.4 Å off the site, and one Se atom has moved 1.3 Å towards the defect's site, and two Se have formed a bond of 2.38 Å.", "The remaining notes are on the crystal's structure and ground state.", "The crystal lies 21 meV per atom above another structure of this formula, a measured one (COD 9011471) in space group P2_1/c."], "on_the_method": {"known_error": "Only two deep acceptors' levels were checked, which were 0.06 and 0.13 eV deeper than measured."}}, "run_times": {"this_property": ["Our DFT code, r²SCAN single point (20 atoms, 24 k-points): 25 s on 4 vCPUs (AMD EPYC).", "Our DFT code, r²SCAN single point (20 atoms, 72 k-points): 20 s on 16 vCPUs (AMD EPYC).", "Our DFT code, r²SCAN single point with band energies, 3 runs (20 atoms, 24 k-points): from 15 s (bands at 15 k-points) to 26 s (bands at 84 k-points) on 16 vCPUs (AMD EPYC), summing to 61 s.", "Our DFT code, HSE06 single point with band energies (20 atoms, 30 k-points, bands at 4 k-points): 6.8 min on 32 vCPUs (Intel Xeon).", "Our DFT code, r²SCAN single point with band energies (20 atoms, 45 k-points, bands at 4 k-points): 17 s on 16 vCPUs (Intel Xeon).", "Our DFT code, r²SCAN DFPT Γ-point phonons, permittivity and Born charges with their ground state (20 atoms, 36 k-points, further k-points of its own for the field's response): 4.5 min on 16 vCPUs (Intel Xeon).", "pydefect, finite-size charge corrections, 17 runs: 2 to 6 s each on 4 vCPUs (AMD EPYC), summing to 47 s.", "Its runs, timed or not, include those on the perfect crystal, and the semilocal search for the defect's structures."]}}